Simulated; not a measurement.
{"formula": "KLiTcBr6", "space_group": "P-31c", "property": "magnetic ground state among collinear orders", "method": {"name": "r²SCAN+rVV10", "program": "dft", "known_error": "On insulators without a U in our tests, it told rightly whether a magnet has a net moment or is an antiferromagnet in 124 of 135, missed measured ordered moments by 0.4 μB on average, and gave an order to 9 of 22 that really have none. Its competing phases and elements may have used any of our builds. Put on one zero, their energies agreed within 0.13 meV per atom in nine of ten, but about one magnetic run in fifty ended in another state."}, "notes": ["The moments are spins alone, and a site's is that within a sphere whose radius is about 0.4 of its atom's shortest bond. That holds only a third to three quarters of a 4d or 5d ion's spin.", "Without a U, the gap in r²SCAN+rVV10 of a compound with moments on an open d shell can be several times too narrow.", "The nearest spins form triangles, whose three spins can't all be opposed. So a non-collinear order, which this search leaves out, may be lower."], "caution": "Some of these results are doubtful; see the notes after them.", "structure": {"cell": {"a": 6.772, "c": 13.912}, "sites": [["K", "2b", 0, 0, 0], ["Li", "2c", "1/3", "2/3", 0.25], ["Tc", "2d", "2/3", "1/3", 0.25], ["Br", "12i", 0.0187, 0.3768, 0.6447]], "relaxed_in": "r²SCAN+rVV10", "starting_structure": "a calculated one from the Alexandria database"}, "values": {"magnetic_order": "antiferromagnetic", "kind_of_order_is_decided_in_this_method": true, "net_moment_μB_per_formula_unit": 0.0, "site_moments_μB": {"Tc": [2.19, -2.19], "Br": [0.03, -0.03]}, "list_of_orders": [{"order": "the ground state's order (spins opposed in 2/3 of the Tc–Tc pairs at 6.77 Å and 2/3 at 7.98 Å)", "energy_meV_per_magnetic_atom": -3.8}, {"order": "spins opposed in 2/3 of the Tc–Tc pairs at 6.77 Å and 1/3 at 7.98 Å", "energy_meV_per_magnetic_atom": -3.7}, {"order": "spins opposed in 2/3 of the Tc–Tc pairs at 6.77 Å and half at 7.98 Å", "energy_meV_per_magnetic_atom": -3.7}, {"order": "spins opposed in none of the Tc–Tc pairs at 6.77 Å and all at 7.98 Å", "energy_meV_per_magnetic_atom": -1.1}, {"order": "parallel spins", "energy_meV_per_magnetic_atom": 0}]}, "ground_state": {"method": "r²SCAN+rVV10", "program": "dft", "energy_above_hull_meV_per_atom": 52}, "notes_on_the_results": {"notes": ["By their coarse meshes of k-points, the list's energies can be several meV off.", "Spins are opposed in 2/3 of the Tc–Tc pairs at 6.77 Å and in 2/3 at 7.98 Å. The spins form alternating (110) layers, 3.4 Å apart. With its spins parallel, the net moment is 3.00 μB per formula unit, which counts the spin outside the spheres too.", "This is the lowest state found from seven collinear starts. The list's distances and energies, per Tc, are from rougher runs with fewer k-points, on the structure relaxed from parallel spins. With the full k-points, and relaxed only where that promised a gain, this state lies 3.8 meV per Tc below parallel spins. Relaxing this order promised next to no gain, so its structure is the one to which the parallel start relaxed. The list leaves out further states, from −0.6 up."]}}